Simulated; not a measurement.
{"formula": "K3LiV2F9", "space_group": "C2/m", "property": "magnetic ground state among collinear orders", "method": {"name": "r²SCAN+U (U = 1 eV on V)", "program": "dft", "known_error": "On oxides and halides with a U in our tests, it told rightly whether a magnet has a net moment or is an antiferromagnet in 158 of 184, missed measured ordered moments by 0.3 μB on average, and gave an order to 10 of 11 that really have none. Its competing phases and elements may have used any of our builds. Put on one zero, their energies agreed within 0.13 meV per atom in nine of ten, but about one magnetic run in fifty ended in another state."}, "notes": ["The moments are spins alone, and a site's is that within a sphere whose radius is about 0.4 of its atom's shortest bond.", "With a U, an order of the d orbitals can distort a crystal far more than it really does."], "caution": "Some of these results are doubtful; see the notes after them.", "values": {"magnetic_order": "antiferromagnetic", "kind_of_order_is_decided_in_this_method": true, "net_moment_μB_per_formula_unit": 0.0, "site_moments_μB": {"V": [1.87, -1.87]}, "list_of_orders": [{"order": "the ground state's order (spins opposed in none of the V–V pairs at 4.03 Å, half at 4.08 Å, 4/7 at 5.68 Å and all at 7.00 Å)", "energy_meV_per_magnetic_atom": -4.1}, {"order": "spins opposed in none of the V–V pairs at 4.03 Å, half at 4.08 Å, 3/7 at 5.68 Å and 3/5 at 7.00 Å", "energy_meV_per_magnetic_atom": -3.3}, {"order": "spins opposed in none of the V–V pairs at 4.03 Å, all at 4.08 Å, 5/7 at 5.68 Å and 2/5 at 7.00 Å", "energy_meV_per_magnetic_atom": -2.2}, {"order": "spins opposed in none of the V–V pairs at 4.03 Å, all at 4.08 Å, 6/7 at 5.68 Å and none at 7.00 Å", "energy_meV_per_magnetic_atom": -1.8}, {"order": "parallel spins", "energy_meV_per_magnetic_atom": 0}, {"order": "spins opposed in all of the V–V pairs at 4.03 Å, all at 4.08 Å, none at 5.68 Å and all at 7.00 Å", "energy_meV_per_magnetic_atom": 51}]}, "structure": {"cell": {"a": 9.928, "b": 5.666, "c": 7.007, "beta": 90.88}, "sites": [["K", "2a", 0, 0, 0], ["K", "4i", 0.3337, 0, 0.6493], ["Li", "2c", 0, 0, 0.5], ["V", "4i", 0.3331, 0, 0.17], ["F", "2b", 0, 0.5, 0], ["F", "4e", 0.25, 0.25, 0], ["F", "4i", 0.1674, 0, 0.3276], ["F", "8j", 0.0852, 0.253, 0.6719]], "relaxed_in": "r²SCAN+U (U = 1 eV on V)", "starting_structure": "a calculated one from the Alexandria database"}, "ground_state": {"method": "r²SCAN+U", "program": "dft", "energy_above_hull_meV_per_atom": 10}, "notes_on_the_results": {"notes": ["By their coarse meshes of k-points, the list's energies can be several meV off.", "The crystal's relaxation began in space group P-3m1 with 15 atoms in the primitive cell, and didn't keep that symmetry.", "Spins are parallel out to 4.04 Å, and opposed in all of the V–V pairs at 4.11 Å and in none at 5.65 Å. The pairs that F bridges at over 140° are V–F–V at 4.04 Å (180°), all parallel; and V–F–V at 4.11 Å (180°), all opposed.", "This is the lowest state found from 16 collinear starts. The list's distances and energies, per V, are from rougher runs with fewer k-points, on the structure to which parallel spins first relaxed. With the two compared states relaxed and with the full k-points, this state lies 5.7 meV per V below parallel spins. The list leaves out further states, from −1.5 up.", "Parallel spins gain 6.1 meV per V by a distortion that changes the crystal's symmetry, to which an opposed order led, and the comparison allows for that.", "The electrons with a U may settle in several states, and this is the lowest that a search found in this cell. The orbitals with a U have less symmetry than the starting structure, and the atoms were free to follow. A run that starts from free atoms' orbitals, with high parallel spins, ends instead in another metallic state. That lies 10 meV per atom above the lowest state that a search of the orbitals finds, with both on a starting guess that a learned potential had relaxed and DFT hadn't.", "The ground state's Fermi level lies about 0.4 eV above a gap of about 0.3 eV, with 2 electrons between them for every 30 atoms, and about 0.2 eV below a gap of about 2.5 eV, with 2 holes between them for every 30 atoms.", "The crystal comes out as a metal with its U, which suits insulators: a U favours moments, and an order of charges or orbitals that would open a gap can be missed."]}}